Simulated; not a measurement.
{"formula": "SrCa2PdN", "space_group": "P4/mmm", "property": "relaxed structure and formation energy", "method": {"name": "r²SCAN", "program": "dft", "known_error": "On compounds other than oxides and halides in our tests, it missed measured formation enthalpies by 0.06 eV per atom and volumes by 1.6% on average. Its competing phases and elements may have used any of our builds. Put on one zero, their energies agreed within 0.13 meV per atom in nine of ten, but about one magnetic run in fifty ended in another state."}, "notes": ["A learned potential took the relaxation's first steps, and DFT finished it. No distortion of lower symmetry was looked for, except any that an order of spins or orbitals brings, so the crystal may be unstable against one.", "The hull is built from a list of measured and predicted phases of these elements, in the same method. Most of those were relaxed by a learned potential and then loosely by DFT, which in a few left the potential's cell as it was.", "In our tests the cohesive energies of 22 transition metals missed by 0.4 eV per atom on average, and a compound carries its elements' errors in proportion.", "The states at the Fermi level are averaged over about 0.1 eV.", "Our list of phases has no other structure of this formula, so none was compared."], "structure": {"cell": {"a": 4.757, "c": 5.2}, "sites": [["Sr", "1a", 0, 0, 0], ["Ca", "2e", 0, 0.5, 0.5], ["Pd", "1c", 0.5, 0.5, 0], ["N", "1b", 0, 0, 0.5]], "relaxed_in": "r²SCAN", "before_relaxation": {"source": "a calculated one from the Alexandria database", "space_group": "P4/mmm", "cell": {"a": 4.791, "c": 5.245}, "sites": [["Sr", "1a", 0, 0, 0], ["Ca", "2e", 0, 0.5, 0.5], ["Pd", "1c", 0.5, 0.5, 0], ["N", "1b", 0, 0, 0.5]]}}, "values": {"formation_energy_eV_per_atom": -0.673, "energy_above_hull_meV_per_atom": 108, "cohesive_energy_eV_per_atom": 3.64, "band_gap_eV": 0.0, "states_at_fermi_level_per_eV_per_atom": 0.42, "unenhanced_sommerfeld_coefficient_mJ_per_K2_per_mol_of_atoms": 1.0, "density_g_per_cm3": 4.07, "volume_Å3_per_atom": 23.54, "magnetic_order": "none", "dimensions_of_bonding": 3, "is_polar": false, "nearest_neighbours_Å": {"Ca–N": 2.38, "Sr–N": 2.6, "Sr–Pd": 3.36}, "neighbours": {"Sr": "2 N at 2.60 Å (180° apart) and 4 Pd at 3.36 Å", "Ca": "2 N at 2.38 Å (180° apart), 4 Ca at 3.36 Å, 4 Sr at 3.52 Å and 4 Pd at 3.52 Å", "Pd": "4 Sr at 3.36 Å and 8 Ca at 3.52 Å [cuboctahedron]", "N": "4 Ca at 2.38 Å and 2 Sr at 2.60 Å [NCa₄Sr₂ octahedron]"}, "lowest_mixture_of_other_formulas": [{"formula": "Ca2N", "space_group": "R-3m", "share_of_atoms": 0.6, "formation_energy_eV_per_atom": -0.897, "structure_is_from": "the Materials Project"}, {"formula": "SrPd", "space_group": "Cmcm", "share_of_atoms": 0.4, "formation_energy_eV_per_atom": -0.606, "structure_is_from": "the Materials Project"}], "energy_above_that_mixture_meV_per_atom": 108}, "notes_on_the_results": {"notes": ["The formation energy is relative to fcc Sr (ferromagnetic in r²SCAN, unlike the real metal; the moments lower that metal by about 8 meV per Sr atom), fcc Ca, fcc Pd (ferromagnetic in r²SCAN, unlike the real metal; the moments lower that metal by about 10 meV per Pd atom) and N₂ molecules.", "No moments survive from a start with parallel spins. The first, coarse run had moments, which died in the relaxation."]}, "run_times": {"relaxation_and_ground_state": ["The learned potential PET-MAD, first guess at the structure, which DFT may not use (5 atoms): 17 s on 4 vCPUs (AMD EPYC).", "r²SCAN single point, 4 runs (5 atoms): from 4 s (256 k-points, light settings) to 12 s (720 k-points) on 4 vCPUs, summing to 33 s.", "r²SCAN relaxation, 2 runs (5 atoms, 4 steps): 28 s (720 k-points) and 36 s (320 k-points, spin-polarised) on 4 vCPUs (Intel Xeon).", "r²SCAN single point with band energies (5 atoms, 360 k-points, bands at 193 k-points): 8 s on 4 vCPUs (Intel Xeon).", "Together these used 8.1 vCPU-minutes."]}}